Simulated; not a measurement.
{"property": "how strain changes a hop's barrier", "host": "fcc Ir", "formula": "Ir", "defect": "Nb on a site of Ir paired with a vacancy of Ir", "symbol": "Nb_Ir–v_Ir", "method": "Plane-wave PAW DFT, in a supercell of 108 sites with 4×4×4 k-points, Methfessel–Paxton smearing of 0.2 eV and the defect's own symmetry, at 0 K and without vibrations, dispersion or spin–orbit coupling. The starts are the lowest form and the highest saddle of the lowest path for long-range travel that a search with elastic bands had found in r²SCAN, without strain and with an older build. That path keeps the vacancy within 3.9 Å of the guest. PBEsol relaxed the atoms to 0.005 eV/Å without strain, and to 0.01 at each strain of the series. The saddle, to twice those forces, came from a minimum-mode search on 2×2×2 k-points that tested its curvature and order once but not its ends, and was mostly followed by relaxations across that mode and our own Newton steps along it. r²SCAN and RPBE each moved the atoms again, without strain. Each method has its own lattice and elastic constants, and its cutoff's middle is 390 eV in PBEsol, 570 eV in r²SCAN and 390 eV in RPBE. Each relaxed cell was searched for lower electronic states of that symmetry. A strained one starts from the unstrained structure and magnetic order, so another form may come lower under strain. Dipoles come from the stress less the perfect supercell's, averaged over the defect's own symmetry.", "known_error": "This kind missed its check against measurements. The main methods missed five measured migration volumes, all small and four of them in metals, by 93% of their mean size on average, and one in its sign. PBEsol came within 15% on average of ten activation volumes of diffusion in Cu, Ag, Au and Al, but those are mostly the vacancy's formation. Five interstitials' anisotropies at rest in bcc metals came within 4% on average, though four were measured only as one range. No compound or saddle's anisotropy was checked. The k-mesh suits the barrier and the migration volume, in which its error mostly cancels, but is coarse for each state's own relaxation volume and dipole. ", "definitions": "Strain and stress are positive in tension. The conventional cell's a lies along x and its b in the plane of x and y, and tensors are listed as xx, yy, zz, yz, xz and xy. The elastic dipole is minus the formation energy's slope in the strain, with the atoms' chemical potentials fixed. The relaxation volume is that energy's slope in the pressure, where 1 Å³ is 6.24 meV/GPa. It's the crystal's change of volume at a fixed number of sites. An atom's listed neighbours are only its nearest, and may leave out bonds that are over about a tenth longer. So these volumes and the series leave out the new site that a vacancy's atom may take elsewhere, which its formation volume and enthalpy would include. The barrier is the saddle's energy over the lowest form's, which needn't lie beside it, and leaves out the defect's formation. The migration dipole is the saddle's less the mean over the lowest form's orientations, and a positive migration volume means that pressure raises the barrier. Under biaxial strain the crystal is a film on the named plane with a free face, and under uniaxial stress a bar along the named direction with free sides, both by linear elasticity. Slopes are for the printed orientation under each equivalent plane or direction. The series takes at each sign the one that lowers the energy most, as if the defect could turn, and does so for the form and the saddle separately, so it gives the easiest copy of this hop, which needn't be enough for long-range travel. The barrier's slopes hold only while a strain splits the lowest form's orientations by less than kT.", "notes": ["Another form lay within 0.15 eV of the lowest, and could fall below it under strain."], "host_crystal": {"space_group": "Fm-3m", "a_b_c_Å": {"PBEsol": [3.83, 3.83, 3.83], "r²SCAN": [3.845, 3.845, 3.845], "RPBE": [3.886, 3.886, 3.886]}, "volume_per_atom_Å3": {"PBEsol": 14.05, "r²SCAN": 14.21, "RPBE": 14.67}, "bulk_modulus_GPa": {"PBEsol": 387, "r²SCAN": 378, "RPBE": 332}, "elastic_constants_in_PBEsol_GPa": {"C11": 649, "C12": 257, "C44": 286}}, "lowest_form": {"structure_in_PBEsol": {"point_group_within_0.04_Å": "mm2", "in_words": "One Nb has 11 Ir at 2.66 to 2.77 Å, and lies on a site of Ir, which in the perfect crystal has 12 neighbours at a mean 2.71 Å. A site of Ir, which in the perfect crystal has 12 neighbours at a mean 2.71 Å, is empty, with 1 Nb at 2.61 Å and 11 Ir at 2.66 to 2.69 Å from its middle.", "nearest_atoms_Å": ["Nb -0.92 -0.92 0.00", "Ir 0.93 -0.97 1.92", "Ir -0.96 2.80 0.00", "Ir -0.97 0.93 1.92", "Ir 2.80 -0.96 0.00", "Ir 0.93 -0.97 -1.92", "Ir -0.97 0.93 -1.92", "Ir 0.92 2.81 1.89", "Ir 2.81 2.81 0.00", "Ir 2.81 0.92 1.89", "Ir 0.92 2.81 -1.89", "Ir 2.81 0.92 -1.89", "Ir -2.89 0.93 0.00", "Ir 0.93 -2.89 0.00", "Ir -2.90 -0.99 1.91", "Ir -0.99 -2.90 1.91", "Ir -2.90 -0.99 -1.91", "Ir -0.99 -2.90 -1.91", "Ir -2.88 -2.88 0.00"]}, "Bader_charges_and_volumes_in_PBEsol": "Nb +1.49 e and 11.5 Å³", "elastic_dipole_eV": {"PBEsol": [-7.3, -7.3, -4.7, 0.0, 0.0, -1.9], "r²SCAN": [-6.8, -6.8, -4.2, 0.0, 0.0, -2.0], "RPBE": [-6.3, -6.3, -4.0, 0.0, 0.0, -1.8]}, "relaxation_volume_Å3": {"PBEsol": -2.7, "r²SCAN": -2.5, "RPBE": -2.7}}, "saddle": {"structure_in_PBEsol": {"point_group_within_0.04_Å": "m", "in_words": "One Nb has 12 Ir at 2.66 to 2.87 Å, and lies on a site of Ir, which in the perfect crystal has 12 neighbours at a mean 2.71 Å. One Ir lies between the sites, with 4 Ir at 2.48 Å. A site of Ir, which in the perfect crystal has 12 neighbours at a mean 2.71 Å, is empty, with 1 Nb at 2.57 Å and 10 Ir at 2.58 to 2.84 Å from its middle. A site of Ir, which in the perfect crystal has 12 neighbours at a mean 2.71 Å, is empty, with 11 Ir at 2.57 to 2.84 Å from its middle.", "nearest_atoms_Å": ["Nb -0.65 -2.07 0.00", "Ir 0.22 0.67 0.00", "Ir -0.77 -0.29 2.07", "Ir 1.19 1.69 2.04", "Ir -0.77 -0.29 -2.07", "Ir 1.19 1.69 -2.04", "Ir -2.54 -0.18 0.00", "Ir 2.97 1.60 0.00", "Ir 1.12 3.50 0.00", "Ir 1.18 -2.16 1.93", "Ir 3.05 -2.15 0.00", "Ir 1.18 -2.16 -1.93", "Ir -2.63 3.55 0.00", "Ir -2.65 1.68 1.91", "Ir -0.76 3.57 1.91", "Ir 3.08 -0.28 1.91", "Ir -2.65 1.68 -1.91", "Ir -0.76 3.57 -1.91", "Ir 3.08 -0.28 -1.91", "Ir 1.18 -4.07 0.00"]}, "Bader_charges_and_volumes_in_PBEsol": "Nb +1.48 e and 11.3 Å³; Ir -0.03 e and 17.1 Å³", "elastic_dipole_eV": {"PBEsol": [-7.3, -3.5, 14.6, 0.0, 0.0, -5.1], "r²SCAN": [-6.5, -2.1, 15.4, 0.0, 0.0, -5.3], "RPBE": [-6.1, -2.3, 13.9, 0.0, 0.0, -4.7]}, "relaxation_volume_Å3": {"PBEsol": 0.5, "r²SCAN": 1.0, "RPBE": 0.9}}, "hop": {"largest_moves_between_its_ends": "Ir by (1.9, -1.9, 0.0) Å", "barrier_eV": {"PBEsol": 2.7, "r²SCAN": 2.62, "RPBE": 2.44}, "migration_dipole_eV": {"PBEsol": [-0.9, 2.9, 21.1, 0.0, 0.0, -5.1], "r²SCAN": [-0.6, 3.9, 21.3, 0.0, 0.0, -5.3], "RPBE": [-0.5, 3.3, 19.5, 0.0, 0.0, -4.7]}, "migration_volume_Å3": {"PBEsol": 3.2, "r²SCAN": 3.5, "RPBE": 3.6}, "slopes_of_the_barrier": {"meV_per_%_of_biaxial_strain": {"(1 1 1), (1 1 -1)": {"PBEsol": -166, "r²SCAN": -176, "RPBE": -159}, "(1 -1 -1), (1 -1 1)": {"PBEsol": -64, "r²SCAN": -68, "RPBE": -64}}, "meV_per_%_of_strain_under_uniaxial_stress": {"[1 0 0]": {"PBEsol": 77, "r²SCAN": 76, "RPBE": 68}, "[0 1 0]": {"PBEsol": 28, "r²SCAN": 20, "RPBE": 20}, "[0 0 1]": {"PBEsol": -205, "r²SCAN": -204, "RPBE": -187}}}, "classical_rates_with_an_assumed_prefactor_of_1e13_per_s": {"at_400_°C": {"log10_of_hops_per_s": {"PBEsol": -7.2, "r²SCAN": -6.6, "RPBE": -5.2}, "factor_at_1_GPa_of_pressure": {"PBEsol": 0.71, "r²SCAN": 0.69, "RPBE": 0.68}, "range_of_the_methods_in_decades": 2.0}}}, "agreement_of_the_methods": "Each of the defect's volumes and slopes has 3 methods. Of the 8 that aren't close to zero, they agree on every sign, and their range is a median 10% of the largest size.", "series_in_PBEsol": {"hydrostatic_pressure": {"volume_change_%": [-1.5, 0.0, 1.5], "pressure_GPa": [6.04, 0.0, -5.57], "lowest_form": {"mean_distance_from_Nb_to_its_11_nearest_Ir_Å": [2.699, 2.713, 2.727], "mean_distance_from_an_empty_site_of_Ir_to_its_neighbours_Å": [2.657, 2.674, 2.691]}, "saddle": {"mean_distance_from_Nb_to_its_12_nearest_Ir_Å": [2.732, 2.746, 2.759], "mean_distance_from_an_empty_site_of_Ir_to_its_neighbours_less_any_that_has_left_its_site_Å": [2.708, 2.724, 2.74]}, "barrier_eV": [2.821, 2.704, 2.589]}, "biaxial_strain_on_(1 1 1)_unless_another_is_named": {"strain_%": [-2.0, -1.0, 0.0, 1.0, 2.0], "stress_GPa": [-19.63, -9.21, 0.0, 8.11, 15.22], "volume_change_per_unit_strain": 1.49, "lowest_form": {"plane": ["(1 -1 -1)", "(1 -1 -1)", null, "(1 1 1)", "(1 1 1)"], "mean_distance_from_Nb_to_its_11_nearest_Ir_Å": [2.688, 2.7, 2.713, 2.728, 2.744], "mean_distance_from_an_empty_site_of_Ir_to_its_neighbours_Å": [2.641, 2.657, 2.674, 2.691, 2.708]}, "saddle": {"plane": ["(1 -1 -1)", "(1 -1 -1)", null, "(1 1 1)", "(1 1 1)"], "mean_distance_from_Nb_to_its_12_nearest_Ir_Å": [2.72, 2.733, 2.746, 2.76, 2.775], "mean_distance_from_an_empty_site_of_Ir_to_its_neighbours_less_any_that_has_left_its_site_Å": [2.691, 2.707, 2.724, 2.739, 2.755]}, "barrier_eV": [2.807, 2.772, 2.704, 2.553, 2.387]}, "uniaxial_stress_along_[1 0 0]_unless_another_is_named": {"strain_%": [-1.0, 0.0, 1.0], "stress_GPa": [-5.1, 0.0, 4.96], "volume_change_per_unit_strain": 0.43, "lowest_form": {"direction": ["[1 0 0]", null, "[0 0 1]"], "mean_distance_from_Nb_to_its_11_nearest_Ir_Å": [2.71, 2.713, 2.719], "mean_distance_from_an_empty_site_of_Ir_to_its_neighbours_Å": [2.669, 2.674, 2.679]}, "saddle": {"direction": ["[1 0 0]", null, "[0 0 1]"], "mean_distance_from_Nb_to_its_12_nearest_Ir_Å": [2.744, 2.746, 2.751], "mean_distance_from_an_empty_site_of_Ir_to_its_neighbours_less_any_that_has_left_its_site_Å": [2.718, 2.724, 2.728]}, "barrier_eV": [2.629, 2.704, 2.521]}}, "run_times": ["PBEsol relaxation and search for lower states of the perfect supercell, in the DFT code (108 atoms): 64 s on 32 vCPUs (AMD EPYC).", "PBEsol relaxation and search for lower states, in the DFT code (107 atoms): 1,869 s on 32 vCPUs (Intel Xeon).", "PBEsol relaxations and searches for lower states under strain of the perfect supercell, in the DFT code, 5 runs (108 atoms): 132 to 537 s each on 32 vCPUs (AMD EPYC).", "PBEsol relaxations and searches for lower states under strain, in the DFT code, 3 runs (107 atoms): 2,020 to 2,307 s each on 32 vCPUs (AMD EPYC, AMD EPYC 9755, Intel Xeon).", "PBEsol saddle search, in the DFT code (107 atoms): 1,127 s on 32 vCPUs (AMD EPYC).", "PBEsol saddle search and search for lower states, in the DFT code (107 atoms): 1,351 s on 32 vCPUs (AMD EPYC).", "PBEsol saddle searches and searches for lower states under strain, in the DFT code, 3 runs (107 atoms): 2,854 to 4,786 s each on 32 vCPUs (AMD EPYC 9755).", "r²SCAN relaxation and search for lower states of the perfect supercell, in the DFT code (108 atoms): 136 s on 32 vCPUs (AMD EPYC).", "r²SCAN relaxation and search for lower states, in the DFT code (107 atoms): 1,390 s on 32 vCPUs (AMD EPYC).", "r²SCAN saddle search and search for lower states, in the DFT code (107 atoms): 2,121 s on 32 vCPUs (AMD EPYC).", "RPBE relaxation and search for lower states of the perfect supercell, in the DFT code (108 atoms): 66 s on 32 vCPUs (AMD EPYC).", "RPBE relaxation and search for lower states, in the DFT code (107 atoms): 860 s on 32 vCPUs (AMD EPYC).", "RPBE saddle search and search for lower states, in the DFT code (107 atoms): 1,406 s on 32 vCPUs (AMD EPYC 9755)."]}